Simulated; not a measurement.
{"material": "amorphous Hf₀.₇Ge₀.₃O₂ on 4H-SiC", "family": "amorphous insulators on GaN and silicon carbide", "design": {"channel": "4H-SiC", "host": "Hf", "guest": "Ge", "share": 0.3, "nitrogen": 0}, "what": "one periodic stack of amorphous Hf₀.₇Ge₀.₃O₂ and 4H-SiC(0001), with two interfaces", "formula": "Hf23C120Ge10H24O78Si120", "method": "Quenched from the melt with the learned potential PET-MAD, and partly relaxed in r²SCAN with the channel's inner planes held. The barriers use this stack's line-up, HSE06 edges for the channel, and dielectric-dependent PBE0 edges for the vibrating glass. The channel is two mirrored halves, whose backs are capped with hydrogen and face each other across a gap.", "check_against_measurements": {"summary": "Barriers for holes were compared with 18 photoemission values from three groups, mostly of simple oxides on GaN. A change of insulator within one group's values was 0.63 eV off, against 1.03 eV for predicting no change, but among the metal oxides alone it was hardly better than predicting no change. Barriers for electrons failed the same check (1.6 eV off, no better than no change), and oxynitrides, the interface's own dipole and the other properties are unchecked.", "properties": {"barrier for holes": {"bar": "missed, with an error in a change of 0.63 eV, where 0.5 was allowed and predicting no change gives 1.03", "least_change_taken_as_resolved": "0.65 eV"}}, "failed": {"barrier for electrons": "an error in a change of 1.63 eV, against a bar of 0.50 and 1.60 for predicting no change"}}, "known_limit": "Against 12 measured cases on GaN and SiC, ten of this method's conduction edges were within about 0.8 eV, as often high as low. MgO's was about 3 eV too low, and that of an oxide of Al and Ti 1.5 eV too high. So a change in the barrier for electrons between insulators was no better than predicting none.", "caveats": ["By our own rule, a cell is partly crystallised if its cations' strongest Bragg peak is over half a perfect crystal's. Glassy ones have 0.15 to 0.4 of it, and some lie between.", "The hybrid's gaps of these glasses can miss those of real films by about 2 eV either way. Silica's is 9.9 eV against a measured 8.9 (Afanas'ev and Stesmans, 2000), and MgO's barriers on GaN are 2.3 eV for holes and 0.1 for electrons, against a measured 1.2 and 2.8 (Supardan and colleagues, 2019)."], "against_photoemission": "This very pair wasn't compared. In the check's HfO₂ on 4H-SiC, the insulator's conduction edge over the channel's valence edge is 0.23 eV above one group's measured value, and the barrier for holes is 0.57 eV above one group's measured value. This design may miss by another amount.", "quench_ps": 13.8, "partly_crystallised": false, "strongest_bragg_peak_of_the_cations": 0.269, "barriers_ev": {"electrons": 1.278, "holes": 1.648}, "r2scan_gap_at_one_k_point_ev": 0.03, "largest_force_left_ev_angstrom": 0.052, "structure_from_learned_potential": {"lattice_angstrom": [[9.228, 5.328, 0.0], [-9.228, 5.328, 0.0], [0.0, 0.0, 43.741]], "sites_fractional": [["Si", 0.0015, 0.4991, 0.6253], ["Si", 0.1653, 0.8298, 0.6266], ["Si", 0.9985, 0.9995, 0.6263], ["Si", 0.162, 0.3275, 0.6288], ["Si", 0.3313, 0.6672, 0.6257], ["Si", 0.3289, 0.1651, 0.6289], ["Si", 0.5034, 0.5008, 0.6273], ["Si", 0.6644, 0.8306, 0.6266], ["Si", 0.502, 0.998, 0.6278], ["Si", 0.6639, 0.3289, 0.6264], ["Si", 0.8367, 0.6664, 0.6258], ["Si", 0.8325, 0.1675, 0.627], ["C", 0.1658, 0.6657, 0.611], ["C", 0.3335, 0.9996, 0.614], ["C", 0.1659, 0.1662, 0.6123], ["C", 0.3318, 0.4975, 0.6142], ["C", 0.4987, 0.8314, 0.6115], ["C", 0.4974, 0.3308, 0.6131], ["C", 0.6688, 0.6661, 0.6122], ["C", 0.831, 0.9992, 0.6127], ["C", 0.6655, 0.1646, 0.6121], ["C", 0.8323, 0.4969, 0.6123], ["C", 0.0011, 0.8336, 0.6119], ["C", 0.0004, 0.3321, 0.612], ["Si", 0.1666, 0.6667, 0.5685], ["Si", 0.3334, 0.0002, 0.5699], ["Si", 0.1668, 0.167, 0.5694], ["Si", 0.3327, 0.4991, 0.5699], ["Si", 0.4997, 0.8332, 0.5689], ["Si", 0.499, 0.3325, 0.5696], ["Si", 0.6669, 0.6666, 0.5691], ["Si", 0.8328, 0.0, 0.5694], ["Si", 0.6663, 0.1661, 0.5692], ["Si", 0.8329, 0.4991, 0.569], ["Si", 0.0004, 0.8336, 0.569], ["Si", 0.0003, 0.3329, 0.5691], ["C", 0.1667, 0.5, 0.5547], ["C", 0.3333, 0.8333, 0.5547], ["C", 0.1667, 1.0, 0.5547], ["C", 0.3333, 0.3333, 0.5547], ["C", 0.5, 0.6667, 0.5547], ["C", 0.5, 0.1667, 0.5547], ["C", 0.6667, 0.5, 0.5547], ["C", 0.8333, 0.8333, 0.5547], ["C", 0.6667, 1.0, 0.5547], ["C", 0.8333, 0.3333, 0.5547], ["C", 0.0, 0.6667, 0.5547], ["C", 0.0, 0.1667, 0.5547], ["Si", 0.1667, 0.5, 0.5114], ["Si", 0.3333, 0.8333, 0.5114], ["Si", 0.1667, 1.0, 0.5114], ["Si", 0.3333, 0.3333, 0.5114], ["Si", 0.5, 0.6667, 0.5114], ["Si", 0.5, 0.1667, 0.5114], ["Si", 0.6667, 0.5, 0.5114], ["Si", 0.8333, 0.8333, 0.5114], ["Si", 0.6667, 1.0, 0.5114], ["Si", 0.8333, 0.3333, 0.5114], ["Si", 0.0, 0.6667, 0.5114], ["Si", 0.0, 0.1667, 0.5114], ["C", 0.1667, 0.6667, 0.497], ["C", 0.3333, 0.0, 0.497], ["C", 0.1667, 0.1667, 0.497], ["C", 0.3333, 0.5, 0.497], ["C", 0.5, 0.8333, 0.497], ["C", 0.5, 0.3333, 0.497], ["C", 0.6667, 0.6667, 0.497], ["C", 0.8333, 0.0, 0.497], ["C", 0.6667, 0.1667, 0.497], ["C", 0.8333, 0.5, 0.497], ["C", 0.0, 0.8333, 0.497], ["C", 0.0, 0.3333, 0.497], ["Si", 0.1667, 0.6667, 0.4538], ["Si", 0.3333, 0.0, 0.4538], ["Si", 0.1667, 0.1667, 0.4538], ["Si", 0.3333, 0.5, 0.4538], ["Si", 0.5, 0.8333, 0.4538], ["Si", 0.5, 0.3333, 0.4538], ["Si", 0.6667, 0.6667, 0.4538], ["Si", 0.8333, 0.0, 0.4538], ["Si", 0.6667, 0.1667, 0.4538], ["Si", 0.8333, 0.5, 0.4538], ["Si", 0.0, 0.8333, 0.4538], ["Si", 0.0, 0.3333, 0.4538], ["C", 1.0, 0.5, 0.4396], ["C", 0.1667, 0.8333, 0.4396], ["C", 0.0, 0.0, 0.4396], ["C", 0.1667, 0.3333, 0.4396], ["C", 0.3333, 0.6667, 0.4396], ["C", 0.3333, 0.1667, 0.4396], ["C", 0.5, 0.5, 0.4396], ["C", 0.6667, 0.8333, 0.4396], ["C", 0.5, 1.0, 0.4396], ["C", 0.6667, 0.3333, 0.4396], ["C", 0.8333, 0.6667, 0.4396], ["C", 0.8333, 0.1667, 0.4396], ["Si", 1.0, 0.5, 0.3963], ["Si", 0.1667, 0.8333, 0.3963], ["Si", 0.0, 0.0, 0.3963], ["Si", 0.1667, 0.3333, 0.3963], ["Si", 0.3333, 0.6667, 0.3963], ["Si", 0.3333, 0.1667, 0.3963], ["Si", 0.5, 0.5, 0.3963], ["Si", 0.6667, 0.8333, 0.3963], ["Si", 0.5, 1.0, 0.3963], ["Si", 0.6667, 0.3333, 0.3963], ["Si", 0.8333, 0.6667, 0.3963], ["Si", 0.8333, 0.1667, 0.3963], ["C", 0.1667, 0.6667, 0.3818], ["C", 0.3333, 0.0, 0.3818], ["C", 0.1667, 0.1667, 0.3818], ["C", 0.3333, 0.5, 0.3818], ["C", 0.5, 0.8333, 0.3818], ["C", 0.5, 0.3333, 0.3818], ["C", 0.6667, 0.6667, 0.3818], ["C", 0.8333, 0.0, 0.3818], ["C", 0.6667, 0.1667, 0.3818], ["C", 0.8333, 0.5, 0.3818], ["C", 0.0, 0.8333, 0.3818], ["C", 0.0, 0.3333, 0.3818], ["H", 0.1667, 0.6667, 0.3574], ["H", 0.3333, 0.0, 0.3574], ["H", 0.1667, 0.1667, 0.3574], ["H", 0.3333, 0.5, 0.3574], ["H", 0.5, 0.8333, 0.3574], ["H", 0.5, 0.3333, 0.3574], ["H", 0.6667, 0.6667, 0.3574], ["H", 0.8333, 0.0, 0.3574], ["H", 0.6667, 0.1667, 0.3574], ["H", 0.8333, 0.5, 0.3574], ["H", 0.0, 0.8333, 0.3574], ["H", 0.0, 0.3333, 0.3574], ["Si", 0.0049, 0.5047, 0.9994], ["Si", 0.1675, 0.8317, 0.9985], ["Si", 0.004, 0.0082, 0.9985], ["Si", 0.1711, 0.3375, 0.0013], ["Si", 0.337, 0.6674, 0.0003], ["Si", 0.3319, 0.1667, 0.0002], ["Si", 0.5025, 0.5057, 0.9997], ["Si", 0.6722, 0.8382, 0.0003], ["Si", 0.5005, 0.0095, 0.9984], ["Si", 0.6728, 0.3394, 0.9993], ["Si", 0.8319, 0.6682, 0.9994], ["Si", 0.835, 0.1718, 0.9982], ["C", 0.1706, 0.669, 0.0145], ["C", 0.3319, 0.0, 0.0142], ["C", 0.1692, 0.1698, 0.0153], ["C", 0.3374, 0.5036, 0.0155], ["C", 0.5024, 0.8399, 0.0129], ["C", 0.5018, 0.3364, 0.0133], ["C", 0.6674, 0.6695, 0.0152], ["C", 0.837, 0.0061, 0.0142], ["C", 0.6683, 0.1704, 0.014], ["C", 0.8379, 0.5043, 0.0146], ["C", 0.0018, 0.837, 0.0127], ["C", 0.0017, 0.3366, 0.0141], ["Si", 0.1671, 0.667, 0.0573], ["Si", 0.3328, 0.9996, 0.0572], ["Si", 0.1669, 0.1667, 0.0576], ["Si", 0.3343, 0.5007, 0.0579], ["Si", 0.5004, 0.835, 0.0568], ["Si", 0.5003, 0.334, 0.0569], ["Si", 0.6667, 0.6669, 0.0576], ["Si", 0.8343, 0.0014, 0.057], ["Si", 0.667, 0.1671, 0.057], ["Si", 0.8342, 0.5006, 0.0573], ["Si", 0.0004, 0.8342, 0.0565], ["Si", 0.9997, 0.3337, 0.0571], ["C", 0.1667, 0.5, 0.0718], ["C", 0.3333, 0.8333, 0.0718], ["C", 0.1667, 1.0, 0.0718], ["C", 0.3333, 0.3333, 0.0718], ["C", 0.5, 0.6667, 0.0718], ["C", 0.5, 0.1667, 0.0718], ["C", 0.6667, 0.5, 0.0718], ["C", 0.8333, 0.8333, 0.0718], ["C", 0.6667, 1.0, 0.0718], ["C", 0.8333, 0.3333, 0.0718], ["C", 0.0, 0.6667, 0.0718], ["C", 0.0, 0.1667, 0.0718], ["Si", 0.1667, 0.5, 0.1151], ["Si", 0.3333, 0.8333, 0.1151], ["Si", 0.1667, 1.0, 0.1151], ["Si", 0.3333, 0.3333, 0.1151], ["Si", 0.5, 0.6667, 0.1151], ["Si", 0.5, 0.1667, 0.1151], ["Si", 0.6667, 0.5, 0.1151], ["Si", 0.8333, 0.8333, 0.1151], ["Si", 0.6667, 1.0, 0.1151], ["Si", 0.8333, 0.3333, 0.1151], ["Si", 0.0, 0.6667, 0.1151], ["Si", 0.0, 0.1667, 0.1151], ["C", 0.1667, 0.6667, 0.1295], ["C", 0.3333, 0.0, 0.1295], ["C", 0.1667, 0.1667, 0.1295], ["C", 0.3333, 0.5, 0.1295], ["C", 0.5, 0.8333, 0.1295], ["C", 0.5, 0.3333, 0.1295], ["C", 0.6667, 0.6667, 0.1295], ["C", 0.8333, 0.0, 0.1295], ["C", 0.6667, 0.1667, 0.1295], ["C", 0.8333, 0.5, 0.1295], ["C", 0.0, 0.8333, 0.1295], ["C", 0.0, 0.3333, 0.1295], ["Si", 0.1667, 0.6667, 0.1727], ["Si", 0.3333, 0.0, 0.1727], ["Si", 0.1667, 0.1667, 0.1727], ["Si", 0.3333, 0.5, 0.1727], ["Si", 0.5, 0.8333, 0.1727], ["Si", 0.5, 0.3333, 0.1727], ["Si", 0.6667, 0.6667, 0.1727], ["Si", 0.8333, 0.0, 0.1727], ["Si", 0.6667, 0.1667, 0.1727], ["Si", 0.8333, 0.5, 0.1727], ["Si", 0.0, 0.8333, 0.1727], ["Si", 0.0, 0.3333, 0.1727], ["C", 1.0, 0.5, 0.187], ["C", 0.1667, 0.8333, 0.187], ["C", 0.0, 0.0, 0.187], ["C", 0.1667, 0.3333, 0.187], ["C", 0.3333, 0.6667, 0.187], ["C", 0.3333, 0.1667, 0.187], ["C", 0.5, 0.5, 0.187], ["C", 0.6667, 0.8333, 0.187], ["C", 0.5, 1.0, 0.187], ["C", 0.6667, 0.3333, 0.187], ["C", 0.8333, 0.6667, 0.187], ["C", 0.8333, 0.1667, 0.187], ["Si", 1.0, 0.5, 0.2303], ["Si", 0.1667, 0.8333, 0.2303], ["Si", 0.0, 0.0, 0.2303], ["Si", 0.1667, 0.3333, 0.2303], ["Si", 0.3333, 0.6667, 0.2303], ["Si", 0.3333, 0.1667, 0.2303], ["Si", 0.5, 0.5, 0.2303], ["Si", 0.6667, 0.8333, 0.2303], ["Si", 0.5, 1.0, 0.2303], ["Si", 0.6667, 0.3333, 0.2303], ["Si", 0.8333, 0.6667, 0.2303], ["Si", 0.8333, 0.1667, 0.2303], ["C", 0.1667, 0.6667, 0.2447], ["C", 0.3333, 0.0, 0.2447], ["C", 0.1667, 0.1667, 0.2447], ["C", 0.3333, 0.5, 0.2447], ["C", 0.5, 0.8333, 0.2447], ["C", 0.5, 0.3333, 0.2447], ["C", 0.6667, 0.6667, 0.2447], ["C", 0.8333, 0.0, 0.2447], ["C", 0.6667, 0.1667, 0.2447], ["C", 0.8333, 0.5, 0.2447], ["C", 0.0, 0.8333, 0.2447], ["C", 0.0, 0.3333, 0.2447], ["H", 0.1667, 0.6667, 0.2691], ["H", 0.3333, 0.0, 0.2691], ["H", 0.1667, 0.1667, 0.2691], ["H", 0.3333, 0.5, 0.2691], ["H", 0.5, 0.8333, 0.2691], ["H", 0.5, 0.3333, 0.2691], ["H", 0.6667, 0.6667, 0.2691], ["H", 0.8333, 0.0, 0.2691], ["H", 0.6667, 0.1667, 0.2691], ["H", 0.8333, 0.5, 0.2691], ["H", 0.0, 0.8333, 0.2691], ["H", 0.0, 0.3333, 0.2691], ["O", 0.7963, 0.113, 0.7773], ["O", 0.3029, 0.6491, 0.7615], ["O", 0.3418, 0.9718, 0.9072], ["O", 0.5503, 0.8545, 0.7929], ["Hf", 0.7489, 0.5048, 0.9294], ["O", 0.8136, 0.6554, 0.9632], ["Hf", 0.7156, 0.8479, 0.7669], ["Hf", 0.4748, 0.6806, 0.8256], ["O", 0.3241, 0.6823, 0.6635], ["O", 0.7981, 0.3193, 0.7184], ["O", 0.632, 0.377, 0.7752], ["Ge", 0.1697, 0.6768, 0.687], ["O", 0.3223, 0.812, 0.7129], ["O", 0.1247, 0.2522, 0.7858], ["O", 0.6342, 0.8537, 0.8575], ["Hf", 0.0814, 0.9218, 0.7644], ["Hf", 0.1547, 0.1717, 0.8233], ["O", 0.3065, 0.1314, 0.8544], ["O", 0.1116, 0.9774, 0.8066], ["Hf", 0.7494, 0.5846, 0.7914], ["O", 0.8244, 0.8016, 0.8956], ["Hf", 0.0867, 0.589, 0.7523], ["O", 0.3621, 0.2321, 0.7999], ["O", 0.2281, 0.6667, 0.9084], ["O", 0.0378, 0.3413, 0.9101], ["O", 0.5959, 0.629, 0.7614], ["Ge", 0.1022, 0.6646, 0.9354], ["O", 0.7873, 0.3722, 0.901], ["O", 0.141, 0.3071, 0.6665], ["O", 0.4608, 0.0632, 0.7812], ["Hf", 0.4237, 0.3452, 0.88], ["O", 0.5038, 0.5178, 0.9619], ["O", 0.1412, 0.5251, 0.7117], ["O", 0.6826, 0.8386, 0.9639], ["Hf", 0.7729, 0.2975, 0.7704], ["O", 0.6472, 0.819, 0.6635], ["O", 0.3771, 0.5188, 0.7978], ["O", 0.6622, 0.3244, 0.6636], ["O", 0.987, 0.361, 0.7573], ["Ge", 0.6312, 0.2862, 0.7019], ["O", 0.1526, 0.8083, 0.6639], ["O", 0.6816, 0.3492, 0.9626], ["O", 0.9041, 0.5155, 0.7802], ["O", 0.2263, 0.3359, 0.8569], ["O", 0.596, 0.8997, 0.7349], ["Hf", 0.1716, 0.4774, 0.8766], ["Ge", 0.9815, 0.1838, 0.7611], ["O", 0.5046, 0.2696, 0.9151], ["Hf", 0.8018, 0.3829, 0.8547], ["O", 0.7136, 0.2364, 0.8161], ["Hf", 0.4691, 0.1464, 0.8253], ["Hf", 0.814, 0.2066, 0.9153], ["O", 0.0157, 0.5162, 0.9621], ["O", 0.9275, 0.9934, 0.7595], ["O", 0.0254, 0.1964, 0.7196], ["O", 0.575, 0.3202, 0.8526], ["Hf", 0.4416, 0.8566, 0.8865], ["O", 0.7893, 0.1856, 0.8669], ["Hf", 0.1023, 0.2007, 0.9307], ["Ge", 0.5775, 0.5665, 0.7009], ["O", 0.5118, 0.7224, 0.9122], ["Hf", 0.1454, 0.1181, 0.6953], ["O", 0.935, 0.0778, 0.8324], ["Ge", 0.4188, 0.1109, 0.9362], ["Ge", 0.1823, 0.9802, 0.8828], ["O", 0.5148, 0.5029, 0.6642], ["Hf", 0.4226, 0.253, 0.756], ["Hf", 0.7292, 0.8814, 0.9206], ["O", 0.9999, 0.9992, 0.6632], ["O", 0.6325, 0.5253, 0.8964], ["O", 0.3186, 0.1523, 0.963], ["O", 0.0142, 0.4662, 0.8521], ["O", 0.4597, 0.6267, 0.7132], ["O", 0.1857, 0.3444, 0.9649], ["O", 0.3109, 0.1635, 0.6662], ["O", 0.2197, 0.1462, 0.9049], ["O", 0.5139, 0.1511, 0.7266], ["Hf", 0.743, 0.0494, 0.8331], ["O", 0.8351, 0.1826, 0.9614], ["O", 0.5147, 0.9906, 0.6647], ["O", 0.0142, 0.0337, 0.9621], ["O", 0.1727, 0.8173, 0.9611], ["O", 0.5064, 0.5458, 0.8528], ["O", 0.496, 0.0342, 0.9613], ["O", 0.2315, 0.0999, 0.7386], ["O", 0.9552, 0.6403, 0.9146], ["Hf", 0.7186, 0.6802, 0.8614], ["O", 0.1872, 0.8024, 0.7665], ["O", 0.4784, 0.9868, 0.8492], ["O", 0.8471, 0.659, 0.6628], ["O", 0.8056, 0.5764, 0.8366], ["O", 0.9029, 0.0743, 0.9116], ["O", 0.3428, 0.379, 0.7419], ["O", 0.7072, 0.7416, 0.8127], ["O", 0.0219, 0.5063, 0.6629], ["O", 0.3337, 0.6763, 0.8563], ["O", 0.5829, 0.4147, 0.7164], ["Ge", 0.9166, 0.7446, 0.6977], ["O", 0.3369, 0.6543, 0.963], ["Hf", 0.4131, 0.8833, 0.7586], ["Hf", 0.5076, 0.8336, 0.6921], ["Hf", 0.9806, 0.3287, 0.6941], ["O", 0.0388, 0.9104, 0.7127], ["O", 0.0065, 0.6528, 0.7135], ["O", 0.8411, 0.188, 0.6639], ["O", 0.6273, 0.0012, 0.9106], ["Ge", 0.3982, 0.5476, 0.7576], ["Ge", 0.4087, 0.5763, 0.9375], ["O", 0.3209, 0.4361, 0.9108], ["O", 0.8781, 0.7464, 0.766], ["O", 0.7483, 0.7155, 0.7112]]}, "structure_after_r2scan": {"lattice_angstrom": [[9.228, 5.328, 0.0], [-9.228, 5.328, 0.0], [0.0, 0.0, 43.741]], "sites_fractional": [["Si", 0.0013, 0.4985, 0.6252], ["Si", 0.1644, 0.8286, 0.6268], ["Si", 0.9981, 0.9987, 0.6263], ["Si", 0.1627, 0.327, 0.6281], ["Si", 0.3302, 0.6659, 0.6259], ["Si", 0.3283, 0.1636, 0.629], ["Si", 0.5025, 0.4994, 0.6271], ["Si", 0.6634, 0.8292, 0.6268], ["Si", 0.5013, 0.9968, 0.6282], ["Si", 0.6627, 0.3276, 0.6266], ["Si", 0.8355, 0.6652, 0.6258], ["Si", 0.8318, 0.1665, 0.6267], ["C", 0.1652, 0.6649, 0.611], ["C", 0.3326, 0.998, 0.6142], ["C", 0.1652, 0.1646, 0.6121], ["C", 0.3317, 0.4971, 0.6141], ["C", 0.4976, 0.8301, 0.6118], ["C", 0.4965, 0.3295, 0.6131], ["C", 0.6676, 0.6648, 0.6122], ["C", 0.83, 0.9976, 0.6128], ["C", 0.6642, 0.1633, 0.6122], ["C", 0.8311, 0.4954, 0.6125], ["C", 0.0001, 0.8323, 0.612], ["C", 0.9998, 0.3311, 0.6118], ["Si", 0.1669, 0.6669, 0.5686], ["Si", 0.3336, 0.0001, 0.5701], ["Si", 0.167, 0.1668, 0.5694], ["Si", 0.3329, 0.4993, 0.5698], ["Si", 0.4998, 0.8333, 0.5691], ["Si", 0.4991, 0.3324, 0.5696], ["Si", 0.6671, 0.6667, 0.5692], ["Si", 0.8328, 0.9998, 0.5695], ["Si", 0.6662, 0.166, 0.5693], ["Si", 0.8328, 0.4989, 0.5692], ["Si", 0.0005, 0.8336, 0.5691], ["Si", 0.0004, 0.333, 0.5691], ["C", 0.1667, 0.5, 0.5547], ["C", 0.3333, 0.8333, 0.5547], ["C", 0.1667, 1.0, 0.5547], ["C", 0.3333, 0.3333, 0.5547], ["C", 0.5, 0.6667, 0.5547], ["C", 0.5, 0.1667, 0.5547], ["C", 0.6667, 0.5, 0.5547], ["C", 0.8333, 0.8333, 0.5547], ["C", 0.6667, 1.0, 0.5547], ["C", 0.8333, 0.3333, 0.5547], ["C", 0.0, 0.6667, 0.5547], ["C", 0.0, 0.1667, 0.5547], ["Si", 0.1667, 0.5, 0.5114], ["Si", 0.3333, 0.8333, 0.5114], ["Si", 0.1667, 1.0, 0.5114], ["Si", 0.3333, 0.3333, 0.5114], ["Si", 0.5, 0.6667, 0.5114], ["Si", 0.5, 0.1667, 0.5114], ["Si", 0.6667, 0.5, 0.5114], ["Si", 0.8333, 0.8333, 0.5114], ["Si", 0.6667, 1.0, 0.5114], ["Si", 0.8333, 0.3333, 0.5114], ["Si", 0.0, 0.6667, 0.5114], ["Si", 0.0, 0.1667, 0.5114], ["C", 0.1667, 0.6667, 0.497], ["C", 0.3333, 0.0, 0.497], ["C", 0.1667, 0.1667, 0.497], ["C", 0.3333, 0.5, 0.497], ["C", 0.5, 0.8333, 0.497], ["C", 0.5, 0.3333, 0.497], ["C", 0.6667, 0.6667, 0.497], ["C", 0.8333, 0.0, 0.497], ["C", 0.6667, 0.1667, 0.497], ["C", 0.8333, 0.5, 0.497], ["C", 0.0, 0.8333, 0.497], ["C", 0.0, 0.3333, 0.497], ["Si", 0.1667, 0.6667, 0.4538], ["Si", 0.3333, 0.0, 0.4538], ["Si", 0.1667, 0.1667, 0.4538], ["Si", 0.3333, 0.5, 0.4538], ["Si", 0.5, 0.8333, 0.4538], ["Si", 0.5, 0.3333, 0.4538], ["Si", 0.6667, 0.6667, 0.4538], ["Si", 0.8333, 0.0, 0.4538], ["Si", 0.6667, 0.1667, 0.4538], ["Si", 0.8333, 0.5, 0.4538], ["Si", 0.0, 0.8333, 0.4538], ["Si", 0.0, 0.3333, 0.4538], ["C", 1.0, 0.5, 0.4396], ["C", 0.1667, 0.8333, 0.4396], ["C", 0.0, 0.0, 0.4396], ["C", 0.1667, 0.3333, 0.4396], ["C", 0.3333, 0.6667, 0.4396], ["C", 0.3333, 0.1667, 0.4396], ["C", 0.5, 0.5, 0.4396], ["C", 0.6667, 0.8333, 0.4396], ["C", 0.5, 1.0, 0.4396], ["C", 0.6667, 0.3333, 0.4396], ["C", 0.8333, 0.6667, 0.4396], ["C", 0.8333, 0.1667, 0.4396], ["Si", 1.0, 0.5, 0.3963], ["Si", 0.1667, 0.8333, 0.3963], ["Si", 0.0, 0.0, 0.3963], ["Si", 0.1667, 0.3333, 0.3963], ["Si", 0.3333, 0.6667, 0.3963], ["Si", 0.3333, 0.1667, 0.3963], ["Si", 0.5, 0.5, 0.3963], ["Si", 0.6667, 0.8333, 0.3963], ["Si", 0.5, 1.0, 0.3963], ["Si", 0.6667, 0.3333, 0.3963], ["Si", 0.8333, 0.6667, 0.3963], ["Si", 0.8333, 0.1667, 0.3963], ["C", 0.1667, 0.6667, 0.3818], ["C", 0.3333, 0.0, 0.3818], ["C", 0.1667, 0.1667, 0.3818], ["C", 0.3333, 0.5, 0.3818], ["C", 0.5, 0.8333, 0.3818], ["C", 0.5, 0.3333, 0.3818], ["C", 0.6667, 0.6667, 0.3818], ["C", 0.8333, 0.0, 0.3818], ["C", 0.6667, 0.1667, 0.3818], ["C", 0.8333, 0.5, 0.3818], ["C", 0.0, 0.8333, 0.3818], ["C", 0.0, 0.3333, 0.3818], ["H", 0.1667, 0.6667, 0.3574], ["H", 0.3333, 0.0, 0.3574], ["H", 0.1667, 0.1667, 0.3574], ["H", 0.3333, 0.5, 0.3574], ["H", 0.5, 0.8333, 0.3574], ["H", 0.5, 0.3333, 0.3574], ["H", 0.6667, 0.6667, 0.3574], ["H", 0.8333, 0.0, 0.3574], ["H", 0.6667, 0.1667, 0.3574], ["H", 0.8333, 0.5, 0.3574], ["H", 0.0, 0.8333, 0.3574], ["H", 0.0, 0.3333, 0.3574], ["Si", 0.004, 0.5039, 0.9994], ["Si", 0.1674, 0.831, 0.9986], ["Si", 0.0028, 0.0068, 0.9986], ["Si", 0.17, 0.3367, 0.0011], ["Si", 0.3356, 0.6659, 0.0003], ["Si", 0.3312, 0.1657, 0.0002], ["Si", 0.5014, 0.5042, 0.9996], ["Si", 0.671, 0.8372, 0.0002], ["Si", 0.4997, 0.0077, 0.9984], ["Si", 0.6723, 0.3394, 0.9984], ["Si", 0.8319, 0.6683, 0.9992], ["Si", 0.8346, 0.1708, 0.9979], ["C", 0.1693, 0.6675, 0.0145], ["C", 0.331, 0.9986, 0.0142], ["C", 0.1677, 0.1684, 0.0151], ["C", 0.3357, 0.5017, 0.0154], ["C", 0.5007, 0.8378, 0.0128], ["C", 0.5007, 0.3347, 0.013], ["C", 0.6663, 0.668, 0.015], ["C", 0.8349, 0.0042, 0.0142], ["C", 0.6672, 0.1695, 0.0135], ["C", 0.8363, 0.5028, 0.0143], ["C", 0.0009, 0.8356, 0.0127], ["C", 0.0002, 0.335, 0.0139], ["Si", 0.1673, 0.6671, 0.0573], ["Si", 0.333, 0.9996, 0.0572], ["Si", 0.1671, 0.167, 0.0576], ["Si", 0.3343, 0.5006, 0.0578], ["Si", 0.5004, 0.8349, 0.0567], ["Si", 0.5007, 0.3341, 0.0567], ["Si", 0.6669, 0.667, 0.0574], ["Si", 0.8343, 0.0016, 0.057], ["Si", 0.6673, 0.1675, 0.0567], ["Si", 0.8342, 0.5007, 0.0571], ["Si", 0.0006, 0.8343, 0.0565], ["Si", 0.9999, 0.3338, 0.057], ["C", 0.1667, 0.5, 0.0718], ["C", 0.3333, 0.8333, 0.0718], ["C", 0.1667, 1.0, 0.0718], ["C", 0.3333, 0.3333, 0.0718], ["C", 0.5, 0.6667, 0.0718], ["C", 0.5, 0.1667, 0.0718], ["C", 0.6667, 0.5, 0.0718], ["C", 0.8333, 0.8333, 0.0718], ["C", 0.6667, 1.0, 0.0718], ["C", 0.8333, 0.3333, 0.0718], ["C", 0.0, 0.6667, 0.0718], ["C", 0.0, 0.1667, 0.0718], ["Si", 0.1667, 0.5, 0.1151], ["Si", 0.3333, 0.8333, 0.1151], ["Si", 0.1667, 1.0, 0.1151], ["Si", 0.3333, 0.3333, 0.1151], ["Si", 0.5, 0.6667, 0.1151], ["Si", 0.5, 0.1667, 0.1151], ["Si", 0.6667, 0.5, 0.1151], ["Si", 0.8333, 0.8333, 0.1151], ["Si", 0.6667, 1.0, 0.1151], ["Si", 0.8333, 0.3333, 0.1151], ["Si", 0.0, 0.6667, 0.1151], ["Si", 0.0, 0.1667, 0.1151], ["C", 0.1667, 0.6667, 0.1295], ["C", 0.3333, 0.0, 0.1295], ["C", 0.1667, 0.1667, 0.1295], ["C", 0.3333, 0.5, 0.1295], ["C", 0.5, 0.8333, 0.1295], ["C", 0.5, 0.3333, 0.1295], ["C", 0.6667, 0.6667, 0.1295], ["C", 0.8333, 0.0, 0.1295], ["C", 0.6667, 0.1667, 0.1295], ["C", 0.8333, 0.5, 0.1295], ["C", 0.0, 0.8333, 0.1295], ["C", 0.0, 0.3333, 0.1295], ["Si", 0.1667, 0.6667, 0.1727], ["Si", 0.3333, 0.0, 0.1727], ["Si", 0.1667, 0.1667, 0.1727], ["Si", 0.3333, 0.5, 0.1727], ["Si", 0.5, 0.8333, 0.1727], ["Si", 0.5, 0.3333, 0.1727], ["Si", 0.6667, 0.6667, 0.1727], ["Si", 0.8333, 0.0, 0.1727], ["Si", 0.6667, 0.1667, 0.1727], ["Si", 0.8333, 0.5, 0.1727], ["Si", 0.0, 0.8333, 0.1727], ["Si", 0.0, 0.3333, 0.1727], ["C", 1.0, 0.5, 0.187], ["C", 0.1667, 0.8333, 0.187], ["C", 0.0, 0.0, 0.187], ["C", 0.1667, 0.3333, 0.187], ["C", 0.3333, 0.6667, 0.187], ["C", 0.3333, 0.1667, 0.187], ["C", 0.5, 0.5, 0.187], ["C", 0.6667, 0.8333, 0.187], ["C", 0.5, 1.0, 0.187], ["C", 0.6667, 0.3333, 0.187], ["C", 0.8333, 0.6667, 0.187], ["C", 0.8333, 0.1667, 0.187], ["Si", 1.0, 0.5, 0.2303], ["Si", 0.1667, 0.8333, 0.2303], ["Si", 0.0, 0.0, 0.2303], ["Si", 0.1667, 0.3333, 0.2303], ["Si", 0.3333, 0.6667, 0.2303], ["Si", 0.3333, 0.1667, 0.2303], ["Si", 0.5, 0.5, 0.2303], ["Si", 0.6667, 0.8333, 0.2303], ["Si", 0.5, 1.0, 0.2303], ["Si", 0.6667, 0.3333, 0.2303], ["Si", 0.8333, 0.6667, 0.2303], ["Si", 0.8333, 0.1667, 0.2303], ["C", 0.1667, 0.6667, 0.2447], ["C", 0.3333, 0.0, 0.2447], ["C", 0.1667, 0.1667, 0.2447], ["C", 0.3333, 0.5, 0.2447], ["C", 0.5, 0.8333, 0.2447], ["C", 0.5, 0.3333, 0.2447], ["C", 0.6667, 0.6667, 0.2447], ["C", 0.8333, 0.0, 0.2447], ["C", 0.6667, 0.1667, 0.2447], ["C", 0.8333, 0.5, 0.2447], ["C", 0.0, 0.8333, 0.2447], ["C", 0.0, 0.3333, 0.2447], ["H", 0.1667, 0.6667, 0.2691], ["H", 0.3333, 0.0, 0.2691], ["H", 0.1667, 0.1667, 0.2691], ["H", 0.3333, 0.5, 0.2691], ["H", 0.5, 0.8333, 0.2691], ["H", 0.5, 0.3333, 0.2691], ["H", 0.6667, 0.6667, 0.2691], ["H", 0.8333, 0.0, 0.2691], ["H", 0.6667, 0.1667, 0.2691], ["H", 0.8333, 0.5, 0.2691], ["H", 0.0, 0.8333, 0.2691], ["H", 0.0, 0.3333, 0.2691], ["O", 0.7804, 0.0971, 0.7749], ["O", 0.2902, 0.6333, 0.7619], ["O", 0.3263, 0.9555, 0.9076], ["O", 0.542, 0.8438, 0.7944], ["Hf", 0.7574, 0.51, 0.9287], ["O", 0.815, 0.6563, 0.9629], ["Hf", 0.7103, 0.8407, 0.7673], ["Hf", 0.4657, 0.664, 0.8253], ["O", 0.3213, 0.6793, 0.6638], ["O", 0.8157, 0.3357, 0.7164], ["O", 0.6132, 0.3615, 0.7791], ["Ge", 0.166, 0.6743, 0.6875], ["O", 0.3182, 0.8086, 0.7132], ["O", 0.1145, 0.2371, 0.7859], ["O", 0.6227, 0.8395, 0.8592], ["Hf", 0.0714, 0.9093, 0.7641], ["Hf", 0.1371, 0.1546, 0.8233], ["O", 0.2918, 0.1094, 0.855], ["O", 0.0965, 0.9623, 0.8064], ["Hf", 0.738, 0.5725, 0.7915], ["O", 0.8167, 0.7857, 0.8967], ["Hf", 0.0696, 0.5727, 0.7523], ["O", 0.3465, 0.2156, 0.8012], ["O", 0.2268, 0.656, 0.9086], ["O", 0.0266, 0.3319, 0.9095], ["O", 0.5858, 0.6202, 0.7617], ["Ge", 0.1069, 0.6626, 0.9359], ["O", 0.785, 0.3694, 0.9003], ["O", 0.1434, 0.3072, 0.6658], ["O", 0.4402, 0.0434, 0.7815], ["Hf", 0.4187, 0.3363, 0.8799], ["O", 0.4994, 0.5135, 0.9618], ["O", 0.1366, 0.5206, 0.7121], ["O", 0.679, 0.8363, 0.9638], ["Hf", 0.7493, 0.2766, 0.7681], ["O", 0.6438, 0.8152, 0.6637], ["O", 0.3662, 0.5033, 0.7979], ["O", 0.6531, 0.3158, 0.6638], ["O", 0.9733, 0.3482, 0.7599], ["Ge", 0.6443, 0.2961, 0.7027], ["O", 0.1512, 0.8061, 0.6641], ["O", 0.6821, 0.3507, 0.9615], ["O", 0.8815, 0.5019, 0.7771], ["O", 0.2166, 0.3202, 0.8572], ["O", 0.5839, 0.8844, 0.7356], ["Hf", 0.1614, 0.4636, 0.8759], ["Ge", 0.971, 0.1751, 0.761], ["O", 0.4917, 0.2484, 0.9134], ["Hf", 0.7911, 0.3689, 0.8538], ["O", 0.6993, 0.2179, 0.8153], ["Hf", 0.4585, 0.1308, 0.8253], ["Hf", 0.8014, 0.1966, 0.9147], ["O", 0.0127, 0.514, 0.962], ["O", 0.9212, 0.9862, 0.7587], ["O", 0.0246, 0.1933, 0.7197], ["O", 0.5631, 0.3051, 0.8524], ["Hf", 0.4344, 0.8398, 0.8862], ["O", 0.7743, 0.1721, 0.867], ["Hf", 0.0913, 0.1947, 0.9309], ["Ge", 0.5694, 0.5592, 0.701], ["O", 0.5052, 0.7086, 0.9124], ["Hf", 0.1436, 0.1122, 0.6957], ["O", 0.9161, 0.0632, 0.8311], ["Ge", 0.409, 0.0983, 0.9366], ["Ge", 0.1818, 0.9747, 0.8847], ["O", 0.5124, 0.4989, 0.664], ["Hf", 0.4123, 0.2406, 0.758], ["Hf", 0.7214, 0.8709, 0.9205], ["O", 0.9994, 0.9998, 0.6631], ["O", 0.6258, 0.5128, 0.8967], ["O", 0.3145, 0.1472, 0.963], ["O", 0.0041, 0.4498, 0.8509], ["O", 0.4487, 0.6149, 0.7131], ["O", 0.182, 0.3418, 0.9645], ["O", 0.3084, 0.1595, 0.6663], ["O", 0.2049, 0.1304, 0.906], ["O", 0.5563, 0.1715, 0.7328], ["Hf", 0.7231, 0.0335, 0.8331], ["O", 0.8343, 0.1789, 0.961], ["O", 0.5122, 0.9869, 0.6651], ["O", 0.0098, 0.0296, 0.9621], ["O", 0.174, 0.8163, 0.9612], ["O", 0.4996, 0.5318, 0.853], ["O", 0.4936, 0.0295, 0.9612], ["O", 0.233, 0.0838, 0.7379], ["O", 0.9634, 0.6428, 0.9141], ["Hf", 0.7114, 0.6691, 0.8614], ["O", 0.1716, 0.7849, 0.7666], ["O", 0.471, 0.9733, 0.8493], ["O", 0.8437, 0.6559, 0.6627], ["O", 0.7953, 0.5623, 0.8366], ["O", 0.8924, 0.0654, 0.9114], ["O", 0.3349, 0.3653, 0.7421], ["O", 0.6967, 0.7291, 0.8138], ["O", 0.0225, 0.5051, 0.6627], ["O", 0.3248, 0.6607, 0.856], ["O", 0.5779, 0.4092, 0.7166], ["Ge", 0.9085, 0.7379, 0.6979], ["O", 0.3307, 0.6492, 0.9629], ["Hf", 0.3984, 0.8625, 0.7597], ["Hf", 0.5038, 0.8277, 0.6922], ["Hf", 0.986, 0.3258, 0.6925], ["O", 0.0284, 0.9049, 0.7125], ["O", 0.0018, 0.6497, 0.7132], ["O", 0.8398, 0.1855, 0.6635], ["O", 0.6159, 0.9889, 0.9106], ["Ge", 0.3885, 0.5347, 0.7576], ["Ge", 0.3976, 0.5643, 0.9379], ["O", 0.311, 0.4235, 0.9109], ["O", 0.8647, 0.7404, 0.7665], ["O", 0.7399, 0.7075, 0.7113]]}, "definitions": "The barrier for holes is the channel's valence edge less the insulator's, and that for electrons is the insulator's conduction edge less the channel's. By our own rule, the glass's valence edge passes over one filled level for every 20 anions, which in oxides usually puts it 0.2 to 0.7 eV under the highest, and with nitrogen can put it further. Its conduction edge passes over up to as many empty levels that are spread over fewer than ten atoms.", "run_times": ["r²SCAN and HSE06 on the channel's crystal (8 atoms): 8 s on 16 vCPUs (Intel Xeon).", "melt, quench and vibrations of the glass with PET-MAD, 6 runs (102 atoms): 838 to 933 s each on 4 vCPUs (Intel Xeon).", "r²SCAN relaxation of the glass in the DFT code, 6 runs (102 atoms): 213 to 309 s each on 16 vCPUs (AMD EPYC).", "levels of the glass in the DFT code, once with HSE06 and twice with dielectric-dependent PBE0, 6 runs (102 atoms): 456 to 827 s each on 16 vCPUs (AMD EPYC, Intel Xeon).", "melt and quench of the insulator on the channel with PET-MAD, 10 runs (279 atoms): 1,202 to 2,588 s each on 16 vCPUs (AMD EPYC, Intel Xeon).", "r²SCAN relaxation of the stack in the DFT code, 10 runs (375 atoms): 225 to 1,147 s each on 16 vCPUs (Intel Xeon)."]}